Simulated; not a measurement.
{"formula": "Rb2NaCuBr5", "space_group": "Cmc2_1", "property": "magnetic ground state among collinear orders", "method": {"name": "r²SCAN+U+rVV10 (U = 3 eV on Cu)", "program": "dft", "known_error": "It can choose the wrong order, or give one to a crystal that really has none, and on three antiferromagnets of divalent Cu in our tests, r²SCAN with a U made the strongest coupling 1.3 to 1.9 times the measured one. Its competing phases and elements may have used any of our builds. Put on one zero, their energies agreed within 0.13 meV per atom in nine of ten, but about one magnetic run in fifty ended in another state."}, "notes": ["The moments are spins alone, and a site's is that within a sphere whose radius is about 0.4 of its atom's shortest bond.", "A label such as Br1 counts that element's sites, in the structure's order.", "In our tests on five chlorides and bromides, the gap in r²SCAN with a U was up to 1.5 eV too narrow."], "caution": "Some of these results are doubtful; see the notes after them.", "structure": {"cell": {"a": 4.392, "b": 19.436, "c": 13.663}, "sites": [["Rb", "4a", 0, 0.1285, 0], ["Rb", "4a", 0, 0.1308, 0.3623], ["Na", "4a", 0, 0.2105, 0.7031], ["Cu", "4a", 0, 0.4299, 0.0676], ["Br", "4a", 0, 0.0476, 0.6408], ["Br", "4a", 0, 0.3045, 0.3364], ["Br", "4a", 0, 0.3081, 0.0522], ["Br", "4a", 0, 0.357, 0.6826], ["Br", "4a", 0, 0.5024, 0.9303]], "relaxed_in": "r²SCAN+U+rVV10 (U = 3 eV on Cu)", "starting_structure": "a calculated one from the Alexandria database"}, "values": {"magnetic_order": "ferromagnetic", "kind_of_order_is_decided_in_this_method": false, "net_moment_μB_per_formula_unit": 1.0, "magnetisation_T": 0.04, "site_moments_μB": {"Cu": 0.47, "Br1": 0.15, "Br3": 0.07, "Br5": 0.09}, "list_of_orders": [{"order": "spins opposed in none of the Cu–Cu pairs at 4.39 Å, all at 7.35 Å and all at 9.96 Å", "energy_meV_per_magnetic_atom": 0.0}, {"order": "spins opposed in none of the Cu–Cu pairs at 4.39 Å, all at 7.35 Å and none at 9.96 Å", "energy_meV_per_magnetic_atom": 0.0}, {"order": "spins opposed in none of the Cu–Cu pairs at 4.39 Å, half at 7.35 Å and none at 9.96 Å", "energy_meV_per_magnetic_atom": 0.0}, {"order": "parallel spins", "energy_meV_per_magnetic_atom": 0}, {"order": "spins opposed in all of the Cu–Cu pairs at 4.39 Å, none at 7.35 Å and half at 9.96 Å", "energy_meV_per_magnetic_atom": 7.4}]}, "ground_state": {"method": "r²SCAN+U+rVV10", "program": "dft", "energy_above_hull_meV_per_atom": 58}, "notes_on_the_results": {"notes": ["By their coarse meshes of k-points, the list's energies can be several meV off.", "The magnetic order is undecided, since the lowest states are too close to rank with confidence. One of them has opposed spins and no net moment, and the values are for another.", "This is the lowest state found from 11 collinear starts. The list's distances and energies, per Cu, are from rougher runs with fewer k-points, on the structure relaxed from parallel spins. The list leaves out further states, from +0.1 up.", "The electrons with a U may settle in several states, and this is the lowest that a search found in this cell."]}}